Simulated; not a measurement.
{"formula": "MnGa2O4", "space_group": "Fd-3m", "property": "magnetic ground state among collinear orders", "method": {"name": "r²SCAN+U (U = 1.7 eV on Mn)", "program": "dft", "known_error": "On oxides and halides with a U in our tests, it told rightly whether a magnet has a net moment or is an antiferromagnet in 158 of 184, missed measured ordered moments by 0.3 μB on average, and gave an order to 10 of 11 that really have none."}, "notes": ["The moments are spins alone, and a site's is that within a sphere whose radius is about 0.4 of its atom's shortest bond.", "In our tests on oxides of divalent Mn or Ni, the gap in r²SCAN with a U was mostly too narrow, by up to 1.8 eV."], "caution": "Some of these results are doubtful; see the notes after them.", "structure": {"origin_choice": 2, "cell": {"a": 8.454}, "sites": [["Mn", "8a", 0.125, 0.125, 0.125], ["Ga", "16d", 0.5, 0.5, 0.5], ["O", "32e", 0.2642, 0.2642, 0.2642]], "relaxed_in": "r²SCAN+U (U = 1.7 eV on Mn)", "starting_structure": "a calculated one from the Open Quantum Materials Database"}, "values": {"magnetic_order": "antiferromagnetic", "kind_of_order_is_decided_in_this_method": true, "net_moment_μB_per_formula_unit": 0.0, "site_moments_μB": {"Mn": [4.05, -4.05], "O": [0.04, -0.04]}, "list_of_orders": [{"order": "the ground state's order (spins opposed in all of the Mn–Mn pairs at 3.66 Å)", "energy_meV_per_magnetic_atom": -24}, {"order": "spins opposed in 3/4 of the Mn–Mn pairs at 3.66 Å", "energy_meV_per_magnetic_atom": -18.8}, {"order": "spins opposed in half of the Mn–Mn pairs at 3.66 Å", "energy_meV_per_magnetic_atom": -13.4}, {"order": "spins opposed in 1/4 of the Mn–Mn pairs at 3.66 Å", "energy_meV_per_magnetic_atom": -7.4}, {"order": "parallel spins", "energy_meV_per_magnetic_atom": 0}]}, "ground_state": {"method": "r²SCAN+U", "program": "dft", "energy_above_hull_meV_per_atom": 0}, "notes_on_the_results": {"notes": ["By their coarse meshes of k-points, the list's energies can be several meV off.", "Spins are opposed in all of the Mn–Mn pairs at 3.66 Å. The spins form alternating (100) layers, 2.1 Å apart.", "This is the lowest state found from five collinear starts. The list's distances and energies, per Mn, are from rougher runs with fewer k-points, on the structure relaxed from parallel spins. With the full k-points, and relaxed only where that promised a gain, this state lies 24 meV per Mn below parallel spins."]}}